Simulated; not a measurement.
{"formula": "Sr3SiO5", "space_group": "P4/ncc", "property": "Raman spectrum", "method": {"name": "harmonic modes at Γ, from force constants, Born charges and Raman tensors by perturbation theory in r²SCAN, with Placzek's formula for a powder's areas at 532 nm and 300 K, off resonance", "program": "The DFT code, with our own scripts for the modes, their symmetries and their areas", "known_error": "In our tests on 40 insulators, half of 110 measured Raman lines were met within 1.4%, and nine in ten within 7%; the line of largest area was the one that is measured strongest in 8 of 10 crystals (whose spectra we took from memory), and no efficiency was set against a measured one."}, "notes": ["Strongest means of largest area. Widths aren't calculated, and a narrow line may stand taller.", "The remaining notes are on the crystal's structure and ground state.", "The gap in r²SCAN is typically 20 to 30% too narrow, by our tests."], "caution": "The crystal's structure or ground state is in some doubt; see the notes after the results.", "values": {"lines_allowed_by_symmetry": 32, "strongest_line_cm-1": 845, "strongest_line_percent_of_area": 28, "strongest_line_efficiency_1e-9_per_cm_per_sr": 33, "total_efficiency_1e-9_per_cm_per_sr": 120, "lines": [{"frequency_cm-1": 59, "symmetry": "Eg", "area_percent_of_strongest": 17, "kinetic_energy_and_motion": "Sr 77%, O 21%"}, {"frequency_cm-1": 90, "symmetry": "Eg", "area_percent_of_strongest": "<1", "kinetic_energy_and_motion": "Sr 79%, O 18%"}, {"frequency_cm-1": 94, "symmetry": "B1g", "area_percent_of_strongest": 18, "kinetic_energy_and_motion": "Sr 99%"}, {"frequency_cm-1": 96, "symmetry": "Eg", "area_percent_of_strongest": "<1", "kinetic_energy_and_motion": "Sr 96%"}, {"frequency_cm-1": 99, "symmetry": "A1g", "area_percent_of_strongest": 47, "kinetic_energy_and_motion": "Sr 62%, O 38%"}, {"frequency_cm-1": 130, "symmetry": "Eg", "area_percent_of_strongest": "<1", "kinetic_energy_and_motion": "Sr 64%, O 23%"}, {"frequency_cm-1": 135, "symmetry": "A1g", "area_percent_of_strongest": 3, "kinetic_energy_and_motion": "Sr 100%"}, {"frequency_cm-1": 139, "symmetry": "B1g", "area_percent_of_strongest": "<1", "kinetic_energy_and_motion": "Sr 99%"}, {"frequency_cm-1": 153, "symmetry": "Eg", "area_percent_of_strongest": 15, "kinetic_energy_and_motion": "Sr 70%, O 26%"}, {"frequency_cm-1": 173, "symmetry": "B2g", "area_percent_of_strongest": "<1", "kinetic_energy_and_motion": "Sr 78%"}, {"frequency_cm-1": 179, "symmetry": "Eg", "area_percent_of_strongest": 2, "kinetic_energy_and_motion": "O 49%, Sr 45%"}, {"frequency_cm-1": 182, "symmetry": "A1g", "area_percent_of_strongest": 20, "kinetic_energy_and_motion": "O 63%, Sr 37%"}, {"frequency_cm-1": 196, "symmetry": "Eg", "area_percent_of_strongest": 15, "kinetic_energy_and_motion": "O 47%, Sr 46%"}, {"frequency_cm-1": 216, "symmetry": "B1g", "area_percent_of_strongest": 3, "kinetic_energy_and_motion": "O 73%, Si 26%; shifts SiO₄ groups"}, {"frequency_cm-1": 220, "symmetry": "Eg", "area_percent_of_strongest": 17, "kinetic_energy_and_motion": "O 82%, Si 15%"}, {"frequency_cm-1": 230, "symmetry": "Eg", "area_percent_of_strongest": 3, "kinetic_energy_and_motion": "O 76%"}, {"frequency_cm-1": 240, "symmetry": "B2g", "area_percent_of_strongest": 5, "kinetic_energy_and_motion": "O 62%, Sr 20%, Si 18%; shifts SiO₄ groups"}, {"frequency_cm-1": 293, "symmetry": "Eg", "area_percent_of_strongest": 7, "kinetic_energy_and_motion": "O 97%"}, {"frequency_cm-1": 294, "symmetry": "A1g", "area_percent_of_strongest": 30, "kinetic_energy_and_motion": "O 100%"}, {"frequency_cm-1": 346, "symmetry": "B1g", "area_percent_of_strongest": 5, "kinetic_energy_and_motion": "O 99%; bends SiO₄ groups"}, {"frequency_cm-1": 349, "symmetry": "B2g", "area_percent_of_strongest": "<1", "kinetic_energy_and_motion": "O 99%; bends SiO₄ groups"}, {"frequency_cm-1": 373, "symmetry": "Eg", "area_percent_of_strongest": 4, "kinetic_energy_and_motion": "O 92%"}, {"frequency_cm-1": 428, "symmetry": "A1g", "area_percent_of_strongest": 1, "kinetic_energy_and_motion": "O 100%; bends SiO₄ groups"}, {"frequency_cm-1": 503, "symmetry": "Eg", "area_percent_of_strongest": 13, "kinetic_energy_and_motion": "O 79%, Si 20%; bends SiO₄ groups"}, {"frequency_cm-1": 504, "symmetry": "Eg", "area_percent_of_strongest": 4, "kinetic_energy_and_motion": "O 75%, Si 22%; bends SiO₄ groups"}, {"frequency_cm-1": 514, "symmetry": "B1g", "area_percent_of_strongest": 1, "kinetic_energy_and_motion": "O 71%, Si 29%; bends SiO₄ groups"}, {"frequency_cm-1": 538, "symmetry": "B2g", "area_percent_of_strongest": 3, "kinetic_energy_and_motion": "O 72%, Si 26%; bends SiO₄ groups"}, {"frequency_cm-1": 845, "symmetry": "A1g", "area_percent_of_strongest": 100, "kinetic_energy_and_motion": "O 100%; stretches Si–O symmetrically"}, {"frequency_cm-1": 899, "symmetry": "Eg", "area_percent_of_strongest": 12, "kinetic_energy_and_motion": "O 55%, Si 45%; stretches Si–O antisymmetrically"}, {"frequency_cm-1": 920, "symmetry": "Eg", "area_percent_of_strongest": "<1", "kinetic_energy_and_motion": "O 56%, Si 44%; stretches Si–O antisymmetrically"}, {"frequency_cm-1": 923, "symmetry": "B1g", "area_percent_of_strongest": 1, "kinetic_energy_and_motion": "O 55%, Si 45%; stretches Si–O antisymmetrically"}, {"frequency_cm-1": 928, "symmetry": "B2g", "area_percent_of_strongest": 3, "kinetic_energy_and_motion": "O 55%, Si 45%; stretches Si–O antisymmetrically"}], "optical_modes_by_where_symmetry_allows_them": {"Raman": "6A1g + 6B1g + 5B2g + 15Eg", "infrared": "7A2u + 14Eu", "neither Raman nor infrared": "7A1u + 7A2g + 5B1u + 4B2u"}, "mean_electronic_permittivity": 3.21}, "structure": {"origin_choice": 2, "cell": {"a": 6.954, "c": 10.789}, "sites": [["Sr", "4c", 0.25, 0.25, 0.0088], ["Sr", "8f", 0.0615, 0.9385, 0.25], ["Si", "4b", 0.75, 0.25, 0], ["O", "4c", 0.25, 0.25, 0.2797], ["O", "16g", 0.0911, 0.6519, 0.4079]], "relaxed_in": "r²SCAN", "starting_structure": "a measured one from the Crystallography Open Database"}, "ground_state": {"method": "r²SCAN", "program": "dft", "energy_above_hull_meV_per_atom": 6, "magnetic_order": "none"}, "notes_on_the_results": {"notes": ["A separate calculation of its harmonic spectrum, by frozen waves, found no imaginary mode at its own wavevectors.", "The remaining notes are on the crystal's structure and ground state.", "Learned potentials relaxed some other structures of this formula and put them higher, and DFT didn't calculate them, so one may still be lower."]}, "run_times": {"this_property": ["r²SCAN DFPT Γ-point phonons, permittivity and Born charges with their ground state (36 atoms, 36 k-points, further k-points of its own for the field's response): 2.0 min on 16 vCPUs (Intel Xeon).", "r²SCAN DFPT Raman tensors and χ⁽²⁾ with their ground state (36 atoms, 18 k-points, 18-point k-mesh for the density and further k-points of its own for the field's response): 1.9 min on 16 vCPUs (AMD EPYC).", "Together these used 63 vCPU-minutes."]}}